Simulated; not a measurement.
{"formula": "KFe3(CO3)4", "space_group": "C2", "property": "band gap", "method": {"name": "HSE06, without phonons or spin–orbit coupling", "program": "dft", "known_error": "In our tests on 44 magnetic insulators of 3d metals, HSE06 missed the measured gap, mostly an edge of absorption, by 0.7 eV on average, and was usually too wide."}, "notes": ["Whether the gap is direct is judged in the zone of the magnetic cell, which is twice as large as the crystal's primitive cell and folds its bands.", "HSE06 can hold up moments and open a false gap in a compound that is really a metal, as many with one d electron or a mixed valence are.", "The remaining notes are on the crystal's structure and ground state.", "r²SCAN+U can choose the wrong magnetic order, or give one to a crystal that really has none.", "With a U, an order of the d orbitals can distort a crystal far more than it really does."], "caution": "The crystal's structure or ground state is in some doubt; see the notes after the results.", "structure": {"cell": {"a": 7.867, "b": 9.451, "c": 6.182, "beta": 109.65}, "sites": [["K", "2a", 0, 0, 0], ["Fe", "2a", 0, 0.4395, 0], ["Fe", "4c", 0.2272, 0.7556, 0.5428], ["C", "2b", 0, 0.0239, 0.5], ["C", "2b", 0, 0.478, 0.5], ["C", "4c", 0.2231, 0.7134, 0.0449], ["O", "2b", 0, 0.6111, 0.5], ["O", "2b", 0, 0.8851, 0.5], ["O", "4c", 0.0515, 0.407, 0.352], ["O", "4c", 0.1104, 0.0864, 0.4234], ["O", "4c", 0.1848, 0.5807, 0.0069], ["O", "4c", 0.1872, 0.7833, 0.1954], ["O", "4c", 0.1932, 0.274, 0.0824]], "relaxed_in": "r²SCAN+U (U = 2.5 eV on Fe)", "starting_structure": "a calculated one from the Alexandria database"}, "values": {"band_gap_eV": 1.03, "gap_type": "indirect, but nearly direct", "least_direct_gap_eV": 1.06, "sizes_of_the_largest_moments_within_atomic_spheres_μB": {"Fe": 4.05}}, "ground_state": {"method": "r²SCAN+U", "program": "dft", "energy_above_hull_meV_per_atom": 35, "band_gap_eV": 0.57, "magnetic_order": "antiferromagnetic"}, "notes_on_the_results": {"notes": ["The remaining notes are on the crystal's structure and ground state.", "The crystal's relaxation began in space group R32 with 20 atoms in the primitive cell, and didn't keep that symmetry."]}, "run_times": {"this_property": ["HSE06 single point with band energies, 2 runs (40 atoms, 18 k-points, bands at 5 k-points, spin-polarised): 6.0 to 8.8 min each on 16 vCPUs (Intel Xeon).", "PBEsol+U single point, 2 runs (40 atoms, 9 k-points, spin-polarised): 20 to 50 s each on 4 vCPUs (Intel Xeon).", "PBEsol+U search for the lowest filling of the orbitals (40 atoms, 9 k-points, spin-polarised, light settings): 2.8 min on 4 vCPUs (Intel Xeon).", "Together these used 4.2 vCPU-hours."]}}